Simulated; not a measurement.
{"formula": "Hf2Ni2InSb", "space_group": "I-42d", "property": "large polarons", "method": {"name": "r²SCAN, by Fröhlich's model and Feynman's solution of it, from the band masses, the Born charges and the vibrations at Γ", "program": "dft", "known_error": "In our tests on six simple semiconductors and halides, the electrons' coupling lay within 20% of the value that follows from measurements in five (listed by Devreese, arXiv:cond-mat/0004497) and was half of it in CuCl (whose measured phonon we took from memory), and holes, edges of d or f bands and compounds of Pb, Bi or Po weren't tested."}, "notes": ["Spin–orbit coupling is left out. Where an edge is made of the levels of Hf or In or Sb, other than s levels, it can change that carrier's mass severalfold, and the other values change with the mass.", "Masses are in electron masses, at the polar phonons' energy from each band edge, and α is the Fröhlich coupling. The model leaves out short-range forces, which can trap a carrier whatever its α.", "Here k is in the reciprocal vectors of the cell that is given.", "The remaining notes are on the crystal's structure and ground state.", "In an intermetallic compound, boride, carbide or silicide of a transition metal, the gap in r²SCAN can be too wide as well as too narrow."], "caution": "Some of these results are doubtful; see the notes after them.", "values": {"electron_frohlich_coupling": null, "electron_polaron_binding_meV": null, "electron_polaron_mass_m_e": null, "hole_frohlich_coupling": 0.234, "hole_polaron_binding_meV": 7.0, "hole_polaron_mass_m_e": 0.91, "mean_longitudinal_polar_phonon_meV": 30}, "structure": {"cell": {"a": 6.07, "c": 12.166}, "sites": [["Hf", "8c", 0, 0, 0.2454], ["Ni", "8d", 0.2603, 0.25, 0.125], ["In", "4a", 0, 0, 0], ["Sb", "4b", 0, 0, 0.5]], "relaxed_in": "r²SCAN", "starting_structure": "a calculated one from the Open Quantum Materials Database"}, "ground_state": {"method": "r²SCAN", "program": "dft", "energy_above_hull_meV_per_atom": 0, "magnetic_order": "none"}, "notes_on_the_results": {"notes": ["ε∞ is 19.84 and ε₀ is 25.1, and 1/ε∞ − 1/ε₀, as a mean over directions, is 0.0105. The longitudinal polar modes that screen most lie at about 31 meV.", "Electrons, at Γ: the conductivity mass is 0.52, and α uses ⟨√m⟩² = 0.59. Summed over the polar modes, α is 0.17, and with a mean phonon of 30 meV the length √(ħ/2mω) is 14.6 Å. The polaron is bound by 5.2 meV, and its mass is 0.54. With the band's anisotropy, the coupling is taken to add to the polaron's mass as α = 0.20 would in a round band. By direction and band, the masses run from about 0.38 to 1.9 or more, so one mass stands for them only roughly. None of these numbers for the electrons counts as a value, since in r²SCAN another valley at a point near k = (0.12, 0, 1), or a flat stretch of the band, lies within 0.05 eV of their edge, and the model leaves that out.", "Holes, at Γ: the conductivity mass is 0.87, and α uses ⟨√m⟩² = 1.1, over 3 bands. Summed over the polar modes, α is 0.23, and with a mean phonon of 30 meV the length √(ħ/2mω) is 10.9 Å. The polaron is bound by 7.0 meV, and its mass is 0.91. With the band's anisotropy, the coupling is taken to add to the polaron's mass as α = 0.26 would in a round band. By direction and band, the masses run from about 0.29 to 7.7 or more, so one mass stands for them only roughly.", "With so narrow a calculated gap, ε∞ and a light band's mass can be far off, and the polarons' values with them."]}, "run_times": {"this_property": ["r²SCAN DFPT Γ-point phonons, permittivity and Born charges with their ground state (12 atoms, 200 k-points, further k-points of its own for the field's response): 3.3 min on 16 vCPUs (Intel Xeon).", "r²SCAN single point with band energies, 4 runs (12 atoms, 5×5×5 k-mesh): from 54 s (bands at 7 k-points) to 92 s (bands at 49 k-points) on 4 vCPUs (Intel Xeon), summing to 4.5 min.", "Together these used 71 vCPU-minutes."]}}